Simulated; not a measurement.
{"formula": "HfAu", "space_group": "P4/nmm", "property": "relaxed structure and ground state", "method": {"name": "PBEsol", "program": "dft", "in_general": "The crystal is relaxed with density functional theory in a plane-wave PAW code, using PBEsol, a GGA functional, with spin. DFT starts from a learned potential's guess (PET-MAD or PET-OMat) where that lies near the starting structure, and from the starting structure too where the guess goes far. A few collinear magnetic orders are tried wherever a moment survives, and the relaxation keeps the starting symmetry unless such an order lowers it. All this is at 0 K, for perfectly ordered crystals, without zero-point energy, spin–orbit coupling, a Hubbard U or long-range dispersion forces."}, "values": {"volume_Å3_per_atom": 18.84, "density_g_per_cm3": 16.55, "formation_energy_eV_per_atom": -0.572, "band_gap_eV": 0.0, "magnetic_order": "none"}, "structure": {"origin_choice": 2, "cell": {"a": 3.465, "c": 6.276}, "sites": [["Hf", "2c", 0.25, 0.25, 0.1479], ["Au", "2c", 0.25, 0.25, 0.627]], "relaxed_in": "PBEsol", "starting_structure": "a calculated one from the Materials Project", "before_relaxation": {"space_group": "P4/nmm", "origin_choice": 2, "cell": {"a": 3.484, "c": 6.321}, "sites": [["Hf", "2c", 0.25, 0.25, 0.1484], ["Au", "2c", 0.25, 0.25, 0.6286]]}}, "notes_on_the_results": {"notes": ["Relaxed HfAu: space group P4/nmm, 4 atoms in the primitive cell, 18.84 Å³ per atom, 16.55 g/cm³", "Neighbours: Hf has 6 Au (4 at 2.83, 1 at 3.01 and 1 at 3.27 Å) and 8 Hf (4 at 3.07 and 4 at 3.46 Å). Au has 6 Hf (4 at 2.83, 1 at 3.01 and 1 at 3.27 Å) and 4 Au at 2.92 Å.", "Formation energy: −0.572 eV per atom, from hcp Hf (space group P6_3/mmc) and fcc Au (space group Fm-3m).", "Magnetism: no moments. No lower state came from starting with parallel spins.", "Band gap (PBEsol): none, so it is a metal. The density of states at the Fermi level, averaged over about 0.1 eV, is 0.51 per eV per atom."]}, "run_times": {"this_calculation": ["PBEsol single point, 4 runs (4 atoms): from 4 s (392 k-points, light settings) to 9 s (392 k-points, spin-polarised, light settings) on 4 vCPUs (AMD EPYC), summing to 25 s.", "PBEsol relaxation, 2 runs (4 atoms, 5 steps): 10 s (486 k-points) and 28 s (2,744 k-points) on 4 vCPUs (AMD EPYC).", "PBEsol single point with band energies (4 atoms, 576 k-points, bands at 270 k-points): 17 s on 4 vCPUs (AMD EPYC).", "Together these used 5.3 vCPU-minutes."]}}